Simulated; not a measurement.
{"formula": "InN", "space_group": "P6_3mc", "property": "a dopant's or impurity's charge states, levels and formation energy", "of": {"defect": "interstitial Pd"}, "series": ["Guests between the atoms in InN (P6_3mc)", "Pd between the atoms in different crystals"], "results": {"r²SCAN": {"method": {"name": "r²SCAN supercell at one k-point, searched from several starting structures in PBEsol, corrected for its size, and set against HSE06's band edges, with the energies of the states that are stable or nearly so from a larger supercell of 140 atoms at four k-points", "program": "VASP 6.6.1 for the supercells and the alignment of the band edges, and our DFT code for the host's permittivities, gap in HSE06 and competing phases, with our own scripts for the search, the relaxations and the size correction", "known_error": "As it's run here, against 10 measured levels of interstitials (all in Si or Ge), this method was 0.08 eV off on average, or 7% of the gap (18% at worst), where guessing mid-gap is 27% off. Any that it didn't find in the gap (2) count as at its edge. That passed our mark. As it's run here, against 33 measured levels of 4d and 5d metals on a site (21 in Si or Ge), this method was 0.18 eV off on average, or 14% of the gap (35% at worst), and mostly too high, where guessing mid-gap is 26% off. Any that it didn't find in the gap (5) count as at its edge. That passed our mark. For impurities of all sorts it missed our pass mark in Ge, since it lacked over a fifth of the levels and it often mistook the change from one guest to another: 29 levels were 24% of the gap off on average, and mostly too high. The tests of the method as it's run here weren't blind: the calculation, and our rules for which values count, were refined after results on those cases had been seen, though nothing was fitted to them. Formation energies were checked only for 8 interstitial 3d metals in Si, and were 0.43 eV (16%) from measured ones on average, and mostly too low.", "formation_energies": "They are VASP's, all lowered by 0.12 eV, which is our DFT code's difference from it on single points at a charge of +2, each with its own elements. That is because VASP's PAW files here are lighter."}, "values": {"host_band_gap_in_HSE06_eV": 0.68, "stable_charges": [2, 1, 0], "further_charges_may_be_stable": true, "transition_levels": [{"charges": "+2/+1", "above_valence_band_eV": 0.45, "below_conduction_band_eV": 0.23}, {"charges": "+1/0", "above_valence_band_eV": null, "below_conduction_band_eV": null}], "formation_energy_with_fermi_level_at_valence_band_top_eV": {"+4": 4.17, "+3": 3.71, "+2": 3.66, "+1": 4.11, "0": null}, "formation_energy_with_fermi_level_in_mid_gap_eV": 4.34, "growth_for_these_energies": {"chemical_potentials_from_elements_at_0_K_eV": {"Pd": -1.53}, "in_equilibrium_with": ["elemental In", "solid Pd₃In₇ from the Materials Project"]}, "unpaired_electrons": {"+2": null, "+1": 1}, "capture_of_a_carrier": {"check_of_the_relaxation_energy": {"method": "r²SCAN in VASP, on its own structures, corrected for each cell's size", "in_the_first_supercell_at_one_k_point_eV": 0.36, "in_140_atoms_with_four_k_points_eV": 0.31, "doubt": "With the atoms held in the first supercell, that method's carrier may be mixed with its band, so that value isn't settled."}, "charge_before": 1, "captures": "hole", "zero_phonon_line_eV": 0.45, "relaxation_energy_eV": null, "mean_phonon_energy_meV": null, "huang_rhys_factor": null, "classical_barrier_to_nonradiative_capture_eV": null, "emission_peak_if_radiative_eV": null, "emission_width_at_300_K_eV": null}}, "bader_charges": {"method": "Bader's partition of r²SCAN's density in our DFT code, on VASP's structures and spins, in units of e. They are usually much smaller than formal charges.", "by_the_cell's_charge": {"+2": {"guest": 0.38, "nearest_neighbours": [{"element": "In", "count": 3, "mean_charge": 1.54, "in_the_perfect_crystal": 1.55}, {"element": "N", "count": 6, "mean_charge": -1.46, "in_the_perfect_crystal": -1.55}]}, "+1": {"guest": 0.03, "nearest_neighbours": [{"element": "N", "count": 2, "mean_charge": -1.36, "in_the_perfect_crystal": -1.55}]}}}, "second_code": {"method": "Our DFT code repeated the stable states in r²SCAN as single points on VASP's structures and spins, with its own PAW files and its own energies of the elements. It then searched each for a lower electronic state, with the spin free and the atoms held. The structures, the band edges, any change in a larger supercell and any hydrogen-like estimate are taken from the first calculation, so those aren't checked.", "levels_above_valence_band": {"(+2/+1)": {"VASP_eV": 0.45, "dft_eV": 0.46, "difference_as_percent_of_the_gap": 2.5}}, "formation_energy_from_the_elements_in_mid_gap": {"VASP_eV": 2.92, "dft_eV": 2.81, "difference_as_percent": -4.1}, "search_by_charge": {"+2": "It found no state more than 0.05 eV lower.", "+1": "It found no state more than 0.05 eV lower."}}}, "HSE06": {"method": {"name": "HSE06 supercell at one k-point, with the atoms relaxed from where r²SCAN left them after a search in PBEsol, and corrected for its size, with r²SCAN's changes of energy in a larger supercell of 140 atoms at four k-points", "program": "Our DFT code, after the semilocal runs in VASP 6.6.1, with our own scripts for the search, the relaxations and the size correction", "known_error": "As it's run here, against 9 measured levels of interstitials (all in Si or Ge), this method was 0.13 eV off on average, or 12% of the gap (28% at worst), where guessing mid-gap is 26% off. Any that it didn't find in the gap (2) count as at its edge. That missed our pass mark, since it lacked over a fifth of the levels. It gave no value for 1 more. As it's run here, against 33 measured levels of 4d and 5d metals on a site (21 in Si or Ge), this method was 0.12 eV off on average, or 10% of the gap (32% at worst), and mostly too high, where guessing mid-gap is 26% off. Any that it didn't find in the gap (6) count as at its edge. That passed our mark. For impurities of all sorts it missed our pass mark in Ge, since it lacked over a fifth of the levels and it often mistook the change from one guest to another: 30 levels were 24% of the gap off on average, and mostly too high. The tests of the method as it's run here weren't blind: the calculation, and our rules for which values count, were refined after results on those cases had been seen, though nothing was fitted to them."}, "values": {"host_band_gap_eV": 0.68, "stable_charges": [2, 1, 0], "further_charges_may_be_stable": true, "transition_levels": [{"charges": "+2/+1", "above_valence_band_eV": 0.25, "below_conduction_band_eV": 0.43}, {"charges": "+1/0", "above_valence_band_eV": null, "below_conduction_band_eV": null}], "capture_of_a_carrier": {"charge_before": 2, "captures": "electron", "zero_phonon_line_eV": 0.43, "relaxation_energy_eV": 0.48, "huang_rhys_factor": null, "classical_barrier_to_nonradiative_capture_eV": 0.0, "emission_peak_if_radiative_eV": null, "emission_width_at_300_K_eV": null}}, "second_code": {"method": "For a random sample, VASP repeated this study in HSE06 with its own PAW files, from the same structures of r²SCAN's, which it relaxed. It shares the host's gap, the step from the supercell's k-point to the valence-band top, the permittivity and r²SCAN's changes in a larger supercell. It tried only the spins that r²SCAN had, and made no search for a lower state.", "levels_above_valence_band": {"(+2/+1)": {"dft_eV": 0.24, "VASP_eV": 0.25, "difference_as_percent_of_the_gap": 1.3}}}}, "DD-RSH-CAM": {"method": {"name": "DD-RSH-CAM supercell at one k-point, with the atoms relaxed from where r²SCAN left them after a search in PBEsol, and corrected for its size, with r²SCAN's changes of energy in a larger supercell of 140 atoms at four k-points", "program": "Our DFT code, after the semilocal runs in VASP 6.6.1, with our own scripts for the search, the relaxations and the size correction", "known_error": "As it's run here, against 9 measured levels of interstitials (all in Si or Ge), this method was 0.23 eV off on average, or 20% of the gap (54% at worst), and mostly too high, where guessing mid-gap is 26% off. Any that it didn't find in the gap (2) count as at its edge. That missed our pass mark, since it lacked over a fifth of the levels. It gave no value for 1 more. As it's run here, against 31 measured levels of 4d and 5d metals on a site (21 in Si or Ge), this method was 0.17 eV off on average, or 13% of the gap (32% at worst), and mostly too high, where guessing mid-gap is 25% off. Any that it didn't find in the gap (6) count as at its edge. That passed our mark. It gave no value for 2 more. For impurities of all sorts it missed our pass mark in Ge, since it lacked over a fifth of the levels and it often mistook the change from one guest to another: 30 levels were 23% of the gap off on average, and mostly too high. The tests of the method as it's run here weren't blind: the calculation, and our rules for which values count, were refined after results on those cases had been seen, though nothing was fitted to them."}, "values": {"host_band_gap_eV": 0.68, "stable_charges": [2, 1, 0], "further_charges_may_be_stable": true, "transition_levels": [{"charges": "+2/+1", "above_valence_band_eV": 0.55, "below_conduction_band_eV": 0.13}, {"charges": "+1/0", "above_valence_band_eV": null, "below_conduction_band_eV": null}]}, "second_code": {"method": "For a random sample, VASP repeated this study in DD-RSH-CAM with its own PAW files, from the same structures of r²SCAN's, which it relaxed. It shares the host's gap, the step from the supercell's k-point to the valence-band top, the permittivity and r²SCAN's changes in a larger supercell. It tried only the spins that r²SCAN had, and made no search for a lower state.", "levels_above_valence_band": {"(+2/+1)": {"dft_eV": 0.55, "VASP_eV": 0.52, "difference_as_percent_of_the_gap": -5.0}}}}}, "formation_energy_from_the_elements_in_mid_gap": {"about": "The guest comes from its element at 0 K, and any atom that it replaces returns to its own, so no compound limits their chemical potentials. The Fermi level is in the middle of HSE06's gap, and each method has its own lowest charge there. The elements have r²SCAN's structures and magnetic orders in each method, but for weak moments and moves worth under 0.05 eV, and any change that r²SCAN found in a larger supercell is added in each. Unless it's noted otherwise, the r²SCAN and rev-vdW-DF2 values are VASP's, shifted by our DFT code's difference from it on single points in r²SCAN. The HSE06 value comes from the same code and supercells as its levels, with no dispersion forces. The rev-vdW-DF2 value comes from single points in VASP on r²SCAN's structures and spins, at each charge within 0.5 eV of the lowest in r²SCAN. HSE06's and rev-vdW-DF2's formation energies haven't been checked against measurements.", "r²SCAN": {"program": "VASP, shifted towards our DFT code", "charge": 2, "energy_eV": 2.81}, "HSE06": {"no_value": "It isn't settled in this method."}, "rev-vdW-DF2": {"program": "VASP, shifted towards our DFT code", "charge": 2, "energy_eV": 2.92}, "agreement": {"on_the_sign": "they agree", "spread_eV": 0.11, "spread_as_percent_of_the_mean_size": 4}}, "explaining_quantities": {"about": "These are for the first supercell, and the charges that came out stable, except those whose energy is only an estimate. Each functional relaxes from the last one's structure, and stops once it's predicted to gain under 8 meV more (16 in r²SCAN, after its first step), so distances may be a few hundredths of an Å off its own minimum, or still the last one's. One k-point can split bonds that should be equal, by as much as 6% for a soft centre in a narrow gap, and so a splitting of that size doesn't show a real distortion. A guest's move off its site may be false too. Orbitals are Kohn–Sham ones at the supercell's one k-point, which misses the band edges, and count from that functional's own valence-band top with no correction for the cell's charge, so they aren't transition levels. The nearest atoms needn't all be bonded.", "host_band_edges_on_r²SCAN's_structure_with_the_mean_potentials_aligned": {"r²SCAN": {"valence_band_top_eV": 0.0, "conduction_band_bottom_eV": 0.08}, "HSE06": {"valence_band_top_eV": -0.49, "conduction_band_bottom_eV": 0.19}}, "host_static_permittivity_in_HSE06_principal_values": [12.0, 12.0, 13.5], "r²SCAN": {"moments_and_shares": "within VASP's atomic spheres", "by_charge": {"+2": {"is_settled": false, "nearest_atoms_Å": {"N": [2.27, 2.28, 2.28, 2.64, 2.69, 2.75], "In": [2.56, 2.57, 2.58, 2.82, 2.83]}, "largest_move_of_a_host_atom_Å": 0.26, "the_cell's_moment_μB": 2, "moment_on_the_guest_μB": 0.85, "highest_filled_orbital": {"eV": -0.13, "percent_on_the_guest": 19}, "lowest_empty_orbital": {"eV": 0.58, "percent_on_the_guest": 50}}, "+1": {"nearest_atoms_Å": {"N": [2.0, 2.19, 2.44], "In": [2.47]}, "largest_move_of_a_host_atom_Å": 0.47, "the_cell's_moment_μB": 1, "moment_on_the_guest_μB": 0.32, "highest_filled_orbital": {"eV": 0.13, "percent_on_the_guest": 36}, "lowest_empty_orbital": {"eV": 0.86, "percent_on_the_guest": 40}}}}, "HSE06": {"moments_and_shares": "Hirshfeld's and Voronoi's, in our DFT code", "by_charge": {"+2": {"nearest_atoms_Å": {"N": [2.26, 2.26, 2.27, 2.65, 2.69, 2.74], "In": [2.56, 2.57, 2.57, 2.82]}, "largest_move_of_a_host_atom_Å": 0.26, "the_cell's_moment_μB": 2, "moment_on_the_guest_μB": 0.91, "highest_filled_orbital": {"eV": -0.23, "percent_on_the_guest": 4}, "lowest_empty_orbital": {"eV": 1.29, "percent_on_the_guest": 41}}, "+1": {"nearest_atoms_Å": {"N": [1.98, 2.18, 2.45], "In": [2.43]}, "largest_move_of_a_host_atom_Å": 0.45, "the_cell's_moment_μB": 1, "moment_on_the_guest_μB": 0.34, "highest_filled_orbital": {"eV": 0.05, "percent_on_the_guest": 23}, "lowest_empty_orbital": {"eV": 1.64, "percent_on_the_guest": 27}}}}, "DD-RSH-CAM": {"moments_and_shares": "Hirshfeld's and Voronoi's, in our DFT code", "by_charge": {"+2": {"nearest_atoms_Å": {"N": [2.26, 2.26, 2.26, 2.64, 2.67, 2.72], "In": [2.56, 2.57, 2.57]}, "largest_move_of_a_host_atom_Å": 0.27, "the_cell's_moment_μB": 2, "moment_on_the_guest_μB": 0.98, "highest_filled_orbital": {"eV": -0.24, "percent_on_the_guest": 1}, "lowest_empty_orbital": {"eV": 1.77, "percent_on_the_guest": 35}}, "+1": {"nearest_atoms_Å": {"N": [1.99, 2.18, 2.45], "In": [2.42]}, "largest_move_of_a_host_atom_Å": 0.45, "the_cell's_moment_μB": 1, "moment_on_the_guest_μB": 0.34, "highest_filled_orbital": {"eV": 0.06, "percent_on_the_guest": 22}, "lowest_empty_orbital": {"eV": 2.02, "percent_on_the_guest": 14}}}}}, "structure": {"host": {"relaxed_in": "r²SCAN", "relaxed_by": "our DFT code", "cell": {"a": 3.547, "c": 5.722}, "sites": [["In", "2b", "1/3", "2/3", 0], ["N", "2b", "1/3", "2/3", 0.3794]], "starting_structure": "a measured one from the Crystallography Open Database"}, "defect_in_r²SCAN": {"supercell_vectors_Å": [[10.642, 0.0, 0.0], [5.321, 9.217, 0.0], [0.0, 0.0, 11.444]], "the_16_nearest_atoms_from_the_guest_by_charge_Å": {"+2, not settled": [["N", 1.76, -0.98, 1.04], ["N", 0.02, 2.03, 1.03], ["N", -1.76, -1.0, 1.04], ["In", -1.94, -1.09, -1.26], ["In", 1.97, -1.07, -1.26], ["In", 0.03, 2.25, -1.27], ["N", 0.02, -1.98, -1.74], ["N", -1.74, 1.04, -1.76], ["N", 1.8, 1.05, -1.79], ["In", 0.01, -2.12, 1.85], ["In", -1.85, 1.09, 1.85], ["In", 1.87, 1.09, 1.85], ["In", 0.02, -4.07, -1.1], ["N", 0.01, -4.1, 1.06], ["In", -3.54, 2.09, -1.1], ["N", -3.55, 2.08, 1.06]], "+1": [["N", 0.48, -1.93, 0.16], ["N", -1.62, 1.43, 0.32], ["N", 1.96, 1.41, 0.34], ["In", -2.01, -0.65, 1.28], ["In", 2.17, -0.68, 1.18], ["In", 0.17, -1.79, -2.04], ["In", 0.18, 2.49, 1.12], ["In", -1.64, 1.34, -1.91], ["In", 1.94, 1.34, -1.87], ["N", -1.64, -0.72, -2.59], ["N", 1.95, -0.7, -2.59], ["N", 0.15, 2.37, -2.53], ["N", -1.68, -0.7, 3.35], ["N", 1.95, -0.7, 3.28], ["N", -3.48, -1.76, 0.31], ["In", 0.2, -3.84, 1.04]]}}}, "notes": {"on all the methods": ["Charges from +4 to 0 were calculated, in a supercell of 72 atoms whose images lie 10.6 Å apart. There, at one mean-value k-point, away from Γ, VASP relaxed 114 defect structures with PBEsol, and then, with r²SCAN, the best at each charge that the defect held. A relaxation stops, often at its first step in the second functional, once it is predicted to gain under 4 meV more in the first or 8 meV in the second (16 after its first step), and that gain is counted. One that runs out of steps may have up to 50 meV left. The size correction (after Kumagai and Oba) uses a static permittivity of 12.0 to 13.5 by axis, from our DFT code's perturbation theory with HSE06. That permittivity may not be converged. Of the structures in PBEsol, 80 began from random places, at charges of +3, +2, +1 and 0. An earlier best structure at each such charge was also relaxed further in PBEsol, towards a tolerance of 0.2 meV. Where PBEsol left other forms near the best there, the lowest few were relaxed in r²SCAN too. Last, six in PBEsol began from the best structure of a nearby charge. That stage, with its finds carried to nearby charges, lowered the first supercell's own state by 0.14 eV at 0. Since the first supercell's size can decide between close structures, two more of them, at a charge of +1, were relaxed in r²SCAN in a larger one too. So was one that came of relaxing a winner's structure at a nearby charge in the first supercell, at a charge of +2. For the charge +1 such a structure lies 0.14 eV (21% of HSE06's gap) below the earlier choice there, and 0.02 eV below it in the first supercell. It takes that one's place in both cells. A structure that was replaced didn't go on to the hybrids, in which it could be the lower.", "Only its likeliest places and some random ones were calculated, so a lower one may have been missed.", "A guest that takes a host atom's site, and leaves that atom between the others, can count as this defect too, but the search often misses such forms. The values aren't compared with those of the two as separate defects, which may cost less.", "Only the nearest neighbours are listed, so longer bonds may be left out.", "Every value leaves out spin–orbit coupling.", "The host was relaxed with its symmetry kept. On a coarser k-mesh that both codes took, VASP's gap with the supercell's PAW files differs from our DFT code's in HSE06 by −0.010 eV (−1.4%), and in DD-RSH-CAM by +0.002 eV (+0.3%).", "DD-RSH-CAM's share of exact exchange comes from the electronic permittivity in HSE06, since r²SCAN nearly closes the gap, and wasn't made self-consistent. Fitted to the screening in the random-phase approximation on r²SCAN's bands, its inverse range is 1.35 Å⁻¹.", "The search can still miss a lower structure. In 91 settled defects of a random sample, twelve further random starting structures at each charge that they held lowered the least energy at some Fermi level by over 0.1 eV in 11, in r²SCAN's first supercell. The median of those falls was 0.4 eV (17% of the gap), and the largest 1.9 eV. Counting unstable charges too, 27 of 424 states fell by over 0.1 eV. This record's search had one more round than was tested there, and how often that still misses a structure wasn't measured.", "At a charge of 0, the search's last stage replaced its earlier state, for a gain of under 0.5 eV. That earlier state could still be the lower in a larger supercell or a hybrid.", "To scale any error here, 0.1 eV is 15% of this crystal's gap in HSE06. The tests and other runs of ours that the methods' notes cite mostly used earlier builds of the programs."], "on r²SCAN": ["Aligned by the mean electrostatic potential, HSE06's valence-band top lies 0.49 eV below r²SCAN's, and its conduction-band bottom 0.11 eV above r²SCAN's, whose gap is 0.08 eV with the supercell's settings. Unless it is said below, a deep level stays put while those edges move, so its depth changes by that edge's shift.", "With r²SCAN, VASP also relaxed the states that are stable or nearly so in a larger supercell, of 140 atoms whose images lie 13.6 Å apart, and corrected them likewise. That changed their energies by −0.14 eV at +3, −0.08 eV at +2, −0.07 eV at +1 and −0.13 eV at 0. In that cell they and the perfect crystal were last relaxed with four k-points in place of one, which by itself changed their energies by up to 0.01 eV. The results include those changes, while the structures and the relaxation that follows a capture are the first cell's. Any other charge takes the change of the nearest one that was repeated, or of that one's earlier structure where the larger cell chose another. Counting from the valence-band top, and with the structures that the larger cell chose, the first cell alone gave (+2/+1) at 0.43 eV; (+1/0) not settled.", "The level (+1/0) isn't given: a further electron may well be held like the one before it, but this method can't show how deeply. It isn't known whether the defect can turn negative.", "At a charge of +2, with two unpaired electrons and 46% of the atoms' spin on one Pd, it has 6 N at 2.27 to 2.75 Å and 3 In at 2.57 Å. At a charge of +1, with one unpaired electron and 76% of the atoms' spin on one N and one Pd, it has 2 N at 2.00 to 2.19 Å.", "By these energies the crystal can't form from N₂ at 1000 K and 1 bar (−1.03 eV for N), so the growth that needs the least of that gas is taken, whether or not it is the best. From its element at 0 K, whatever else that would form, it costs 1.53 eV less.", "At a charge of +1 the defect can capture a hole from the valence-band top, which frees 0.45 eV. The atoms then move, by 10.2 amu^½ Å in mass-weighted distance. Any error in HSE06's gap passes into these energies. With the atoms held, the captured hole's level lies near its band as the supercell's own run has that, which needn't be at the edge from which these energies count. So it may be mixed with that band's states, which would weaken the forces, and the relaxation energy, the phonons' energy, the Huang–Rhys factor, the barrier and any emission aren't settled. This isn't the light of a transition within Pd's own d or f shells, which wasn't calculated. In our tests of an earlier version of this method in GaN, emission peaks were 0.15 to 0.9 eV too low, or 4 to 26% of its gap.", "Where Pd has a partly filled d or f shell, its levels are less sure, since r²SCAN misplaces such a shell. The spin isn't settled, since in the first supercell, with no unpaired electrons the charge of +2 lies only about 0.10 eV higher than with two.", "These further numbers aren't settled. By r²SCAN's own states, at +4, +3, +2, +1 and 0, (+1/0) lies 0.21 eV inside the conduction band.", "These numbers aren't settled, and are only for information. With the Fermi level at the valence-band top, the formation energy came out at 4.78 eV or less at a charge of 0. A bound isn't a run's energy, but that of the next charge with a weakly bound carrier added.", "At a charge of +4 and +3, where it isn't stable, the last carriers may be the band's own, which only so small a cell holds near the defect. The size correction reaches 2.8 eV in the first supercell, so the energy at a charge of +4 and +3 is less sure. The level (+2/+1) lies inside r²SCAN's own valence band, and would leave the gap if it moved with that edge to HSE06's.", "The chemical potentials rest on energies at 0 K in r²SCAN, by our DFT code, of the elements, the host and any competing phases, each relaxed within its symmetry and searched for lower magnetic states in small cells. Those phases were picked from lists of known and predicted crystals by earlier calculations and learned potentials' estimates, so one may have been missed. Unmeasured cells that seem to be only the host with a little of the guest weren't counted."], "on HSE06": ["Our DFT code then relaxed the perfect cell and seven of the defect's structures in HSE06, on the same lattice. The perfect cell's atoms hardly moved. The valence-band top and the gap of 0.68 eV are HSE06's by our DFT code for the crystal's own cell, whose atoms were relaxed likewise, but on a k-mesh and with its symmetry kept. That hardly changed the gap.", "At each structure's end our DFT code searched for a lower electronic state, with the net spin free. The atoms were held in that search, so it can miss a state that is lower only once they have moved. For the states that count it found none more than 0.03 eV lower.", "With r²SCAN, VASP also relaxed the states that are stable or nearly so in a larger supercell, of 140 atoms whose images lie 13.6 Å apart, and corrected them likewise. That changed their energies by −0.14 eV at +3, −0.08 eV at +2, −0.07 eV at +1 and −0.13 eV at 0. In that cell they and the perfect crystal were last relaxed with four k-points in place of one, which by itself changed their energies by up to 0.01 eV. HSE06 wasn't run in that cell, and its energies at those charges are given the same changes. Any other charge takes the change of the nearest one that was repeated, or of that one's earlier structure where the larger cell chose another.", "As the Fermi level rises through the gap, the defect's charge goes from +2 to +1, then 0. (+2/+1) lies 0.25 eV above the valence-band top and 0.43 eV below the conduction-band bottom. (+1/0) isn't settled: at a charge of 0, a further electron may well be held like the one before it, but this method can't show by how much. It isn't known whether the defect can turn negative.", "Counting from the valence-band top, the study from r²SCAN's energies, in the same gap, has (+2/+1) at 0.45 eV; (+1/0) not settled.", "At a charge of +2, with two unpaired electrons and 45% of the atoms' spin on one Pd, it has 6 N at 2.26 to 2.74 Å and 3 In at 2.57 Å. At a charge of +1, with one unpaired electron and 76% of the atoms' spin on one N and one Pd, it has 2 N at 1.98 to 2.18 Å.", "The defect's own relaxation in HSE06 gained 0.08 eV at +4, 0.03 eV at +3, 0.01 eV at +2, 0.02 eV at +1 and 0.05 eV at 0.", "At a charge of +2 the defect can capture an electron from the conduction-band bottom, which frees 0.43 eV. The atoms then move, by 10.4 amu^½ Å in mass-weighted distance, and give 0.48 eV to phonons, which is more than that, so it gives off no light. Of that relaxation, 0.09 eV is the correction for the cell's size, mostly for the ions' polarisation beyond it. The motion and its forces are only those within the cell. By the forces that set off that motion, the phonons' mean energy is 47 meV. The two states' parabolas cross 0.00 eV up, which is the classical barrier to capture without light. Any error in HSE06's gap passes into these energies. The two charges' structures weren't found in matching places and orientations, and copies that are alike in the crystal can differ in energy in this supercell at its one k-point. So the final state was relaxed again from its copy nearest the initial structure, and ended 0.07 eV higher. The forces lead towards that copy, so the relaxation and distance above are to it. Stiff modes rule the phonons' mean energy, and far softer ones the atoms' motion, so that Huang–Rhys factor can't be trusted. This isn't the light of a transition within Pd's own d or f shells, which wasn't calculated. This hybrid's light, as it's calculated here, wasn't checked against measurement. This capture's relaxation rests on one k-point in the first supercell, and has no usable check on more. ", "Where Pd has a partly filled d or f shell, its levels are less sure, since its starting structures and spins come from semilocal functionals, and a hybrid too can misplace such a shell. That near the valence-band top, and at so high a charge, (+2/+1) may not lie in the gap at all, given the error of the correction for the cell's size.", "These further numbers aren't settled. By HSE06's own states, at +4, +3, +2, +1 and 0, (+1/0) lies 0.09 eV inside the conduction band.", "The search can miss holes that are trapped on separate anions, and the hybrid was given a further start for them only where its notes say so, on one choice of atoms. So a state with several holes may lie lower than any here, by some tenths of an eV or more, which would move or add levels on the valence band's side."], "on DD-RSH-CAM": ["Our DFT code then relaxed the perfect cell and seven of the defect's structures in DD-RSH-CAM, on the same lattice. The perfect cell's atoms hardly moved. The valence-band top and the gap of 0.68 eV are DD-RSH-CAM's by our DFT code for the crystal's own cell, whose atoms were relaxed likewise, but on a k-mesh and with its symmetry kept. That hardly changed the gap. DD-RSH-CAM's share of exact exchange falls from 100% at short range to 14% at long range, which is the inverse of the crystal's electronic permittivity, and is half way between at 0.4 Å.", "At each structure's end our DFT code searched for a lower electronic state, with the net spin free. The atoms were held in that search, so it can miss a state that is lower only once they have moved. For the states that count it found none more than 0.03 eV lower.", "With r²SCAN, VASP also relaxed the states that are stable or nearly so in a larger supercell, of 140 atoms whose images lie 13.6 Å apart, and corrected them likewise. That changed their energies by −0.14 eV at +3, −0.08 eV at +2, −0.07 eV at +1 and −0.13 eV at 0. In that cell they and the perfect crystal were last relaxed with four k-points in place of one, which by itself changed their energies by up to 0.01 eV. DD-RSH-CAM wasn't run in that cell, and its energies at those charges are given the same changes. Any other charge takes the change of the nearest one that was repeated, or of that one's earlier structure where the larger cell chose another.", "As the Fermi level rises through the gap, the defect's charge goes from +2 to +1, then 0. (+2/+1) lies 0.55 eV above the valence-band top and 0.13 eV below the conduction-band bottom. (+1/0) isn't settled: at a charge of 0, a further electron may well be held like the one before it, but this method can't show by how much. It isn't known whether the defect can turn negative.", "Counting from the valence-band top, the study from r²SCAN's energies, in HSE06's gap of 0.7 eV, has (+2/+1) at 0.45 eV; (+1/0) not settled. That puts (+2/+1) 0.23 eV below HSE06's conduction-band bottom.", "At a charge of +2, with two unpaired electrons and 46% of the atoms' spin on one Pd, it has 6 N at 2.26 to 2.72 Å and 3 In at 2.57 Å. At a charge of +1, with one unpaired electron and 77% of the atoms' spin on one N and one Pd, it has 2 N at 1.99 to 2.18 Å.", "The defect's own relaxation in DD-RSH-CAM gained 0.09 eV at +4, 0.04 eV at +3, 0.01 eV at +2, 0.02 eV at +1 and 0.07 eV at 0.", "Where Pd has a partly filled d or f shell, its levels are less sure, since its starting structures and spins come from semilocal functionals, and a hybrid too can misplace such a shell.", "These further numbers aren't settled. By DD-RSH-CAM's own states, at +4, +3, +2, +1 and 0, (+1/0) lies 0.28 eV inside the conduction band.", "The search can miss holes that are trapped on separate anions, and the hybrid was given a further start for them only where its notes say so, on one choice of atoms. So a state with several holes may lie lower than any here, by some tenths of an eV or more, which would move or add levels on the valence band's side."]}, "run_times": ["HSE06 single point, with a search for lower states, in our DFT code, 2 runs (72 to 73 atoms): 283 to 1,276 s each on 8 vCPUs (AMD EPYC, Intel Xeon).", "HSE06 relaxation, with a search for lower states, in our DFT code, 9 runs (72 to 73 atoms): 118 to 2,045 s each on 8 vCPUs (AMD EPYC, Intel Xeon).", "HSE06 band edges of the host in our DFT code (4 atoms): 7 s on 16 vCPUs (AMD EPYC).", "HSE06 relaxation of the host's own cell in our DFT code (4 atoms): 11 s on 8 vCPUs (AMD EPYC).", "DD-RSH-CAM single point, with a search for lower states, in our DFT code (72 atoms): 389 s on 8 vCPUs (AMD EPYC).", "DD-RSH-CAM relaxation, with a search for lower states, in our DFT code, 8 runs (72 to 73 atoms): 257 to 3,392 s each on 8 vCPUs (AMD EPYC, Intel Xeon).", "DD-RSH-CAM band edges of the host in our DFT code, 2 runs (4 atoms): 10 to 19 s each on 16 vCPUs (AMD EPYC, Intel Xeon).", "DD-RSH-CAM relaxation of the host's own cell in our DFT code (4 atoms): 12 s on 8 vCPUs (AMD EPYC).", "HSE06 single point of a reference in our DFT code (1 atoms): 34 s on 8 vCPUs (Intel Xeon).", "r²SCAN single point, with a search for lower states, in our DFT code, 3 runs (72 to 73 atoms): 39 to 173 s each on 8 vCPUs (AMD EPYC, Intel Xeon).", "r²SCAN single point of a reference in our DFT code (1 atoms): 3 s on 8 vCPUs (AMD EPYC)."]}